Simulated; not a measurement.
{"formula": "Na2PtIr2S6", "space_group": "C2/m", "property": "Mössbauer parameters", "of": {"nucleus": "193Ir"}, "method": {"name": "r²SCAN", "program": "dft", "known_error": "These runs use's own PAW data, which differ from the ground state's."}, "notes": ["Spin–orbit coupling is left out, which can move the gradients at and beside Pt and Ir. In our tests it moved some heavy elements' by next to nothing, and Bi's in Bi₂Se₃ by over half.", "The remaining notes are on the crystal's structure and ground state.", "The gap in r²SCAN is typically 20 to 30% too narrow, by our tests."], "values": {"sites": {"Ir": {"isomer_shift_mm_per_s": -0.66, "quadrupole_splitting_mm_per_s": 1.71, "Vzz_1e21_V_per_m2": 11.0, "asymmetry": 0.2, "Vzz_axis": "at 63° to its shortest bond (to S)"}}}, "structure": {"cell": {"a": 6.223, "b": 10.81, "c": 6.713, "beta": 107.91}, "sites": [["Na", "4g", 0, 0.1648, 0], ["Pt", "2c", 0, 0, 0.5], ["Ir", "4h", 0, 0.3325, 0.5], ["S", "4i", 0.2724, 0, 0.3123], ["S", "8j", 0.2288, 0.1678, 0.6859]], "relaxed_in": "r²SCAN", "starting_structure": "a calculated one from the Alexandria database"}, "ground_state": {"method": "r²SCAN", "program": "dft", "energy_above_hull_meV_per_atom": 0, "magnetic_order": "none"}, "notes_on_the_results": {"notes": ["The parameters are for atoms at rest. Velocities are for the γ ray of 73 keV. The splitting has the sign of eQVzz, for the ground level's tabulated quadrupole moment Q of +751 mb (Stone, IAEA, INDC(NDS)-0833, 2021).", "By Löwdin's projections in the DFT code, Ir's d orbitals hold 7.83 electrons, and dxy + dx²−y² − (dxz + dyz)/2 − dz² is −0.08, with z along the axis of Vzz. These counts move charge from anions to cations, so they compare only between sites with like neighbours, and to about 0.03 electron. A positive imbalance makes Vzz more positive, but uneven p orbitals, which aren't counted, often outweigh it.", "The isomer shift is against Ir metal, from the density at the nucleus by a straight line that is fitted to the measured shifts of 7 sites. So few sites make the known error itself unsure, and five of them are complex ions, which we calculated in salts of our own choice."]}, "run_times": {"this_property": ["r²SCAN single point with electric field gradients (11 atoms, 192 k-points): 18 s on 4 vCPUs (Intel Xeon).", "r²SCAN single point (11 atoms, 192 k-points): 36 s on 4 vCPUs (Intel Xeon).", "Together these used 3.6 vCPU-minutes."]}}